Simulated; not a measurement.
{"formula": "C15H14N2O3", "space_group": "C2/c", "property": "band gap", "method": {"name": "HSE06, without phonons or spin–orbit coupling, but for the values that name the coupling", "program": "dft", "known_error": ""}, "structure": {"cell": {"a": 15.918, "b": 8.754, "c": 9.348, "beta": 102.86}, "sites": [["C", "4e", 0, 0.1263, 0.25], ["C", "8f", 0.0288, 0.3944, 0.7039], ["C", "8f", 0.0305, 0.1232, 0.7064], ["C", "8f", 0.0599, 0.2582, 0.6579], ["C", "8f", 0.1145, 0.0801, 0.1118], ["C", "8f", 0.1581, 0.229, 0.1543], ["C", "8f", 0.1721, 0.3165, 0.045], ["C", "8f", 0.1913, 0.2664, 0.3134], ["H", "8f", 0.0501, 0.5023, 0.6679], ["H", "8f", 0.105, 0.2572, 0.587], ["H", "8f", 0.1394, 0.2987, 0.3662], ["H", "8f", 0.1482, 0.2846, 0.9316], ["H", "8f", 0.2075, 0.4229, 0.0669], ["H", "8f", 0.224, 0.1685, 0.3738], ["H", "8f", 0.2368, 0.3611, 0.3242], ["O", "4e", 0, 0.2641, 0.25], ["O", "8f", 0.1337, -0.0039, 0.0203], ["N", "8f", 0.0521, 0.03, 0.187]], "relaxed_in": "r²SCAN+rVV10", "starting_structure": "a measured one from the Crystallography Open Database"}, "values": {"band_gap_eV": 3.75, "gap_type": "direct", "valence_top_at": "Γ", "conduction_bottom_at": "Γ", "least_direct_gap_eV": 3.75, "band_gap_with_spin_orbit_eV": 3.75}, "ground_state": {"method": "r²SCAN+rVV10", "program": "dft", "energy_above_hull_meV_per_atom": 224, "band_gap_eV": 2.91, "magnetic_order": "none"}, "notes_on_the_results": {"notes": ["Spin–orbit coupling doesn't change the gap in r²SCAN on this structure, and so is taken not to change HSE06's.", "The remaining notes are on the crystal's structure and ground state.", "Its volume ends 8% smaller than in the measured structure from which it began. The calculation leaves out thermal and zero-point expansion."]}, "run_times": {"this_property": ["HSE06 single point with band energies (68 atoms, 18 k-points, bands at 4 k-points): 34 s on 32 vCPUs (Intel Xeon).", "r²SCAN single point, 2 runs (68 atoms): 5 s (18 k-points) and 10 s (72 k-points) on 16 vCPUs (AMD EPYC).", "r²SCAN single point with band energies, 2 runs (68 atoms, 18 k-points): 28 s (bands at 22 k-points) and 36 s (bands at 60 k-points) on 16 vCPUs (Intel Xeon).", "r²SCAN+SOC single point with band energies (68 atoms, 18 k-points, with a search for the band edges over many further k-points): 29 s on 16 vCPUs (Intel Xeon).", "Together these used 47 vCPU-minutes.", "Of these, the runs added for a study of the band edges with spin–orbit coupling (methods run: r²SCAN, r²SCAN+SOC) used 29 vCPU-minutes.", "A calculation may also rest on runs that weren't added for it."]}}